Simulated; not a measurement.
{"formula": "C10H8N2O4S", "space_group": "P-1", "property": "band gap", "method": {"name": "HSE06, without phonons or spin–orbit coupling, but for the values that name the coupling", "program": "dft", "known_error": ""}, "notes": ["Coordinates of k are in the reciprocal axes of the conventional cell."], "structure": {"cell": {"a": 6.981, "b": 8.152, "c": 9.946, "alpha": 111.55, "beta": 89.87, "gamma": 109.46}, "sites": [["C", "2i", 0.0195, 0.2485, 0.0685], ["C", "2i", 0.0521, 0.2875, 0.8034], ["C", "2i", 0.1073, 0.8666, 0.1883], ["C", "2i", 0.1228, 0.8835, 0.0562], ["C", "2i", 0.1743, 0.4008, 0.062], ["C", "2i", 0.1949, 0.4251, 0.9284], ["C", "2i", 0.2192, 0.4531, 0.6603], ["C", "2i", 0.2279, 0.4525, 0.5171], ["C", "2i", 0.3468, 0.5792, 0.9135], ["C", "2i", 0.3599, 0.5943, 0.7797], ["H", "2i", -0.0025, 0.7711, 0.8296], ["H", "2i", 0.0294, 0.7949, 0.419], ["H", "2i", 0.2146, 0.9679, 0.2848], ["H", "2i", 0.2458, 0.9988, 0.045], ["H", "2i", 0.2805, 0.505, 0.1582], ["H", "2i", 0.4533, 0.6883, 1.0085], ["H", "2i", 0.4738, 0.7106, 0.7634], ["H", "2i", 0.4855, 0.8148, 0.4312], ["O", "2i", 0.1533, 0.9444, 0.5803], ["O", "2i", 0.3339, 0.0345, 0.8209], ["O", "2i", 0.4597, 0.8721, 0.6016], ["O", "2i", 0.4857, 0.201, 0.6711], ["N", "2i", 0.0713, 0.3083, 0.6744], ["N", "2i", 0.2374, 0.4513, 0.4009], ["S", "2i", 0.349, 0.0007, 0.6691]], "relaxed_in": "r²SCAN+rVV10", "starting_structure": "a measured one from the Crystallography Open Database"}, "values": {"band_gap_eV": 2.86, "gap_type": "indirect", "valence_top_at": "Γ", "conduction_bottom_at": "zone-boundary point k = (0.5, 0, 0)", "least_direct_gap_eV": 2.95, "least_direct_gap_at": "zone-boundary point k = (0, 0, 0.5)", "band_gap_with_spin_orbit_eV": 2.86}, "ground_state": {"method": "r²SCAN+rVV10", "program": "dft", "energy_above_hull_meV_per_atom": 248, "band_gap_eV": 2.22, "magnetic_order": "none"}, "notes_on_the_results": {"notes": ["Spin–orbit coupling doesn't change the gap in r²SCAN on this structure, and so is taken not to change HSE06's."]}, "run_times": {"this_property": ["HSE06 single point with band energies (50 atoms, 24 k-points, bands at 5 k-points): 28 s on 32 vCPUs (Intel Xeon).", "r²SCAN single point, 2 runs (50 atoms): 7 s (24 k-points) and 17 s (90 k-points) on 16 vCPUs (AMD EPYC).", "r²SCAN single point with band energies, 3 runs (50 atoms, 24 k-points): from 7 s (bands at 15 k-points) to 50 s (bands at 107 k-points) on 16 vCPUs, summing to 65 s.", "r²SCAN+SOC single point with band energies (50 atoms, 24 k-points, with a search for the band edges over many further k-points): 83 s on 16 vCPUs (Intel Xeon).", "Together these used 61 vCPU-minutes.", "Of these, the runs added for a study of the band edges with spin–orbit coupling (methods run: r²SCAN, r²SCAN+SOC) used 46 vCPU-minutes.", "A calculation may also rest on runs that weren't added for it."]}}